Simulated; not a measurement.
{"formula": "CaMn4O6", "space_group": "P2_1", "property": "dielectric response", "method": {"name": "r²SCAN+U (U = 1.7 eV on Mn) finite displacements for the vibrations and the Born charges, by forces and Berry phases, and HSE06 perturbation theory for the electronic permittivity, at 0 K, in its magnetic order", "program": "dft", "known_error": "In our tests of this method on magnetic insulators in which HSE06 gave a value, most of them with a U, the electronic permittivity was typically 5% from the measured one (12 crystals, whose mean errors reached 10%), and the static one typically 7% (15, many measured at room temperature, whose mean errors reached 21%)."}, "notes": ["Perturbation theory here doesn't take r²SCAN with spin, so the electronic permittivity is HSE06's, on the same structure.", "The indices and the reflectance, at normal incidence, hold well below the gap and above the vibrations, and the polarisability is by Clausius and Mossotti's relation. A single permittivity is a mean over directions, and the single index and the reflectance follow from the mean electronic permittivity. The principal indices are listed lowest first, and the birefringence is their spread.", "Tensors have x along a and y in the plane of a and b, and a Born tensor is that of the atom at its site's listed position, with a row for each direction of the field. An element's sites are numbered in the structure's order.", "The listed frequencies are harmonic, at Γ and transverse, with each degenerate set given once. Stability away from Γ wasn't calculated.", "The static permittivity is for a cell that keeps its shape, so it leaves out any part from a piezoelectric strain.", "The remaining notes are on the crystal's structure and ground state.", "In our tests on oxides, the gap in r²SCAN with a U missed measured ones by 0.5 eV on average, and was about as often too wide as too narrow.", "r²SCAN+U can choose the wrong magnetic order, or give one to a crystal that really has none.", "With a U, an order of the d orbitals can distort a crystal far more than it really does."], "caution": "Some of these results are doubtful; see the notes after them.", "structure": {"cell": {"a": 3.133, "b": 15.236, "c": 5.274, "beta": 102.39}, "sites": [["Ca", "2a", 0.2301, 0, 0.3156], ["Mn", "2a", 0.0361, 0.609, 0.1927], ["Mn", "2a", 0.0488, 0.3826, 0.1885], ["Mn", "2a", 0.327, 0.7067, 0.7174], ["Mn", "2a", 0.3664, 0.2937, 0.7341], ["O", "2a", 0.0153, 0.7603, 0.9658], ["O", "2a", 0.141, 0.489, 0.3627], ["O", "2a", 0.2466, 0.8249, 0.5533], ["O", "2a", 0.3612, 0.1686, 0.5502], ["O", "2a", 0.3741, 0.4107, 0.9288], ["O", "2a", 0.4012, 0.6006, 0.8991]], "relaxed_in": "r²SCAN+U (U = 1.7 eV on Mn)", "starting_structure": "a calculated one from the Materials Project"}, "values": {"static_permittivity": 18.1, "electronic_permittivity": 4.92, "ionic_permittivity": 13.2, "refractive_index": 2.22, "principal_refractive_indices": [2.043, 2.216, 2.381], "birefringence": 0.338, "reflectance_below_the_gap": 0.143, "electronic_polarisability_Å3_per_formula_unit": 16.6, "static_permittivity_tensor": [[21.7, 0, 3.3], [0, 15.7, 0], [3.3, 0, 16.9]], "electronic_permittivity_tensor": [[4.84, 0, -0.74], [0, 4.91, 0], [-0.74, 0, 5.0]], "born_charges_e": [{"site": "Ca", "mean": 2.71, "tensor": [[2.53, 0.08, -0.19], [0.08, 2.85, -0.37], [-0.08, 0.01, 2.75]]}, {"site": "Mn1", "mean": 2.52, "tensor": [[2.48, 0.13, -0.09], [-0.02, 2.64, -0.54], [-0.11, -0.09, 2.46]]}, {"site": "Mn2", "mean": 2.91, "tensor": [[2.98, 0.19, -0.07], [0.37, 3.49, 0.39], [-0.45, 0.06, 2.26]]}, {"site": "Mn3", "mean": 2.84, "tensor": [[2.86, 0.01, -0.08], [-0.34, 3.12, -0.25], [-0.38, -0.36, 2.55]]}, {"site": "Mn4", "mean": 2.58, "tensor": [[2.51, -0.53, -0.38], [-0.2, 1.92, 0.34], [-0.22, 0.52, 3.31]]}, {"site": "O1", "mean": -1.96, "tensor": [[-2.04, -0.43, -0.26], [0.04, -2.02, 0.07], [-0.1, 0.37, -1.82]]}, {"site": "O2", "mean": -2.34, "tensor": [[-1.53, 0.09, -0.13], [0.05, -3.57, -0.62], [-0.09, -0.41, -1.92]]}, {"site": "O3", "mean": -2.14, "tensor": [[-2.15, -0.38, 0.22], [0.14, -1.99, -0.05], [0.09, 0.27, -2.29]]}, {"site": "O4", "mean": -2.6, "tensor": [[-2.97, 0.05, 0.76], [-0.18, -1.86, 0.44], [0.74, 0.34, -2.95]]}, {"site": "O5", "mean": -2.36, "tensor": [[-2.76, -0.22, 0.48], [-0.12, -1.87, 0.37], [0.65, 0.59, -2.45]]}, {"site": "O6", "mean": -2.16, "tensor": [[-1.89, 0.16, -0.25], [0.03, -2.7, 0.49], [-0.06, 0.24, -1.9]]}], "infrared_active_frequencies_cm-1": [56, 72, 81, 92, 103, 124, 131, 131, 136, 147, 149, 161, 162, 163, 180, 189, 193, 193, 200, 206, 208, 229, 238, 243, 244, 247, 255, 270, 274, 276, 280, 288, 297, 301, 303, 310, 318, 325, 336, 351, 359, 398, 400, 404, 407, 431, 447, 455, 462, 467, 469, 485, 488, 505, 513, 520, 528, 533, 540, 582, 653, 665, 695], "permittivity_that_each_adds": [0.02, 0.38, 0.02, 0.01, 0.28, 0.21, 0.01, 0.09, 0.45, 0.09, 0.0, 0.01, 0.06, 0.02, 0.42, 0.02, 0.01, 0.21, 0.03, 3.43, 1.51, 0.19, 0.04, 0.81, 0.02, 0.05, 0.37, 0.0, 0.16, 0.02, 0.68, 0.02, 0.16, 0.0, 0.2, 0.0, 0.03, 0.04, 0.03, 0.04, 0.33, 0.01, 0.15, 0.06, 0.17, 0.03, 0.03, 0.67, 0.07, 0.02, 0.06, 0.94, 0.0, 0.01, 0.01, 0.01, 0.18, 0.03, 0.01, 0.25, 0.01, 0.03, 0.01], "other_optical_frequencies_cm-1": [], "highest_polar_longitudinal_frequency_cm-1": 715}, "ground_state": {"method": "r²SCAN+U", "program": "dft", "energy_above_hull_meV_per_atom": 34, "magnetic_order": "ferrimagnetic"}, "notes_on_the_results": {"notes": ["Of the 13.2 that the ions add to the mean permittivity, 3.43 comes from the vibration at 206 cm⁻¹ (kinetic energy 68% O and 27% Mn) and 1.51 from that at 208 cm⁻¹ (37% Mn, 34% O and 29% Ca). The lowest vibration that adds 0.1 or more is at 72 cm⁻¹ (70% Mn and 27% O), and adds 0.38. The polar vibrations' mean frequency, weighted by what each adds and taken over inverse squares, is 195 cm⁻¹.", "The lowest optical vibration's kinetic energy is 77% Mn and 22% O, and the highest one's 81% O and 18% Mn.", "Where the gap without exact exchange is narrow or closed, as it is here, HSE06's electronic permittivity can be far off.", "For comparison, the crystal was relaxed again and calculated wholly in PBEsol, with a U of 3.9 eV on Mn. Its volume there is 0.1% smaller. Its gap on the k-mesh is then 0.76 eV. That gives a mean electronic permittivity of 6.60 and a static one of 20.1, with the lowest vibration at 53 cm⁻¹. That relaxation, and any run in PBEsol with phonons or Berry phases, count in this record's times, but not in its values.", "The remaining notes are on the crystal's structure and ground state.", "The crystal's relaxation began in space group Cmcm with 22 atoms in the primitive cell, and didn't keep that symmetry.", "Against the structure on which the magnetic orders were first compared, the lowest one's relaxation shifts atoms by up to 0.26 Å."]}, "run_times": {"this_property": ["r²SCAN+U finite-difference Γ-point phonons with their ground state (22 atoms, 88 k-points, spin-polarised): 22 min on 16 vCPUs (Intel Xeon).", "r²SCAN+U single point with Berry-phase polarisation, 67 runs (22 atoms, 252 k-points, spin-polarised): 42 s to 4.6 min each on 16 vCPUs, summing to 2.4 h.", "HSE06 single point (22 atoms, 32 k-points, spin-polarised): 9.1 min on 16 vCPUs (Intel Xeon).", "HSE06 DFPT permittivity and Born charges with their ground state (22 atoms, 32 k-points, further k-points of its own for the field's response, spin-polarised): 14 min on 32 vCPUs (Intel Xeon).", "PBEsol+U single point, 4 runs (22 atoms, spin-polarised): from 31 s to 99 s (both of those: 42 k-points) on 4 vCPUs (Intel Xeon), summing to 3.7 min.", "PBEsol+U single point, 2 runs (22 atoms, spin-polarised): 26 s (160 k-points) and 75 s (156 k-points) on 16 vCPUs (Intel Xeon).", "PBEsol+U search for the lowest filling of the orbitals, 2 runs (22 atoms, 12 k-points, spin-polarised, light settings): 43 s to 1.7 min each on 4 vCPUs (Intel Xeon).", "PBEsol+U relaxation (22 atoms, 96 k-points, spin-polarised, 8 steps): 78 s on 16 vCPUs (Intel Xeon).", "PBEsol+U single point with band energies, 3 runs (22 atoms, 156 k-points, spin-polarised): from 42 s (bands at 27 k-points) to 56 s (bands at 17 k-points) on 16 vCPUs, summing to 2.4 min.", "PBEsol+U DFPT Γ-point phonons, permittivity and Born charges with their ground state (22 atoms, 156 k-points, further k-points of its own for the field's response, spin-polarised): 6.1 min on 16 vCPUs (AMD EPYC).", "Together these used 58 vCPU-hours."]}}